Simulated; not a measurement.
{"title": "GaH(g) + H* → GaH₂*, at a surface Al atom on H-covered AlN(0001)", "sort": "insertion in a surface bond", "process": "epitaxy on AlN from the vapour, or its doping, pretreatment or contamination", "equation": "GaH(g) + H* → GaH₂*", "surface": "H-covered AlN(0001): the face that ends in Al. Three top atoms in four bear H. The site is a surface Al atom. In the equation, * marks a group on the surface.", "molecules": ["gallium monohydride"], "series": [{"series": "insertion in a surface bond, as the crystal changes (reaction: GaH(g) + H* → GaH₂*; face: (0001); cover of the other sites: H)", "what_changes": "the crystal", "here": "AlN, at a surface Al atom, with one top atom in four uncovered"}, {"series": "insertion in a surface bond, as the reaction changes (crystal: AlN; face: (0001); cover of the other sites: H; at a surface Al atom, with one top atom in four uncovered)", "what_changes": "the reaction", "here": "GaH(g) + H* → GaH₂*"}, {"series": "insertion in a surface bond, as the face changes (reaction: GaH(g) + H* → GaH₂*; crystal: AlN; cover of the other sites: H)", "what_changes": "the face", "here": "(0001), at a surface Al atom, with one top atom in four uncovered"}], "method": {"slab": "The slab has 8 atomic layers, and was built at the bulk's r²SCAN+rVV10 lattice constants. Its lowest two layers are held, as is the underside's ending of H on three dangling bonds in four and BF₃ on the fourth. The top's reconstruction and cover were chosen, and weren't tested against others. For this record DFT relaxed all but the 45 held atoms of the slab's 126 (Al₄₈B₃N₄₈H₁₈F₉), in a periodic cell of 10.75 by 10.75 Å at 120° (1.00 nm²) that is 27.5 Å high.", "dft": "Plane-wave PAW DFT in our DFT code, with a cutoff of 570 eV (around which the plane waves fade out), a 2×2 mesh of k-points shifted from Γ by 0.5 and 0.5 of a step, Gaussian smearing of 0.02 eV and a dipole correction. Each gas is one molecule in a box, at the same cutoff. Structures were converged on r²SCAN+rVV10's own forces, to 0.03 eV/Å unless a doubt says otherwise, by our optimiser, in which a learned potential only chooses the next point. Each energy is then a single point with a search for lower electronic states, magnetic ones included. The values in HSE06-D3(BJ), rev-vdW-DF2, RPBE and ωB97M-V are such single points on r²SCAN+rVV10's structures, and not those methods' own minima or saddles. RPBE has no dispersion term, so can put a state that dispersion binds, as it does a large adsorbed molecule, far too high.", "search": "Paths were searched with the potential PET-MAD (PET-MAD-S 1.6, learned from r²SCAN without spin), with D3(BJ) added. From 1 choice of reacting atoms it relaxed 107 poses with the bonds half made, tried to climb from 17 of them to saddles, and drove the bonds from 10 other starts, and found 24 paths, repeats included. 5 of the lowest paths were then tried in DFT. The record gives one that runs downhill from the gas if there is one, and otherwise the lowest, preferring those without side reactions. Each saddle has a negative curvature in DFT, and was followed down on both sides. A lower path, or another reaction altogether, may exist. Any barrier between the gas and the path's start wasn't searched for in DFT.", "zero_point_terms": "They are harmonic, from the vibrations of 7 atoms at and around the reacting bonds, with all the others held. Each is for r²SCAN+rVV10's own states, and needn't suit a method whose value is between others.", "warnings": "The optimiser's points go through the program's interface for dynamics, which can warn of a trajectory's energy whenever the search jumps to an unrelated structure. A real change of electronic state at a given structure shows against its single point, and is then listed as a doubt."}, "known_errors": ["This sort of step hasn't been checked against measurements. Where 17 of our saddles' energies from the gas were set against experiments, mostly for small molecules on silicon and metals, r²SCAN+rVV10 was off by 0.38 eV on average (70% of their mean size), and too low in 16. On the same structures the error was 0.30 eV (55%) in rev-vdW-DF2, 0.28 eV (51%) in RPBE.", "In 94 random steps of this kind, a second search with two to four times the tries found a path more than 0.1 eV lower, or one with no barrier, in 6, where barriers averaged 1.0 eV. Six slower ones hadn't ended, and neither search can find a mechanism that wasn't among its routes.", "On our structures, mostly of non-metals, VASP's single points repeated 133 of r²SCAN+rVV10's barriers to 0.008 eV on average (1% of their mean size), and 159 reaction energies to 0.012 eV (1%). A finer k-mesh moved such values by under 0.01 eV on average (under 1%), and by 0.17 eV at most.", "Energies are electronic ones, extrapolated to no smearing, with no zero-point, thermal or entropy terms and no spin–orbit coupling. They hold for this slab and coverage, and the slab's size wasn't varied for this case."], "reacting_bonds": {"site_and_mechanism": "the Ga atom enters the Al–H bond", "bonds_to_form": ["Ga127–Al6", "Ga127–H125"], "bonds_to_break": ["Al6–H125"]}, "outcome": "One saddle was found on the path.", "values": [{"quantity": "barrier", "definition": "The energy of the saddle less that of the path's start.", "eV": null, "withheld_because": ["The path's start and end are one structure on neighbouring sites, with two H atoms exchanged, so its saddle is only that of a hop."]}, {"quantity": "saddle's energy from the gas", "definition": "The energy of the saddle less that of the reactants apart. It's negative where the saddle lies below the gas's level.", "eV": null, "withheld_because": ["The path's start and end are one structure on neighbouring sites, with two H atoms exchanged, so its saddle is only that of a hop."]}, {"quantity": "reverse barrier", "definition": "The energy of the saddle less that of the path's end.", "eV": null, "withheld_because": ["The path's start and end are one structure on neighbouring sites, with two H atoms exchanged, so its saddle is only that of a hop."]}, {"quantity": "adsorption energy", "definition": "The energy of the path's start less that of the reactants apart. It's negative where the gas binds, before it reacts. Only places near the reacting sites were searched.", "eV": {"r²SCAN+rVV10": -2.95, "HSE06-D3(BJ)": -2.97, "rev-vdW-DF2": -2.52, "RPBE": -2.11, "ωB97M-V": -2.61}, "agreement": "The slab's 4 methods with dispersion agree on the sign, and span 0.45 eV, or 15% of r²SCAN+rVV10's value. RPBE, without dispersion, has the same sign as r²SCAN+rVV10.", "zero_point_term_to_add_eV": {"r²SCAN+rVV10": 0.13}}, {"quantity": "reaction energy", "definition": "The energy of the path's end less that of the reactants apart. It's negative where the step releases energy. The product is the minimum in which this path ends, and may not be the lowest.", "eV": {"r²SCAN+rVV10": -2.95, "HSE06-D3(BJ)": -2.96, "rev-vdW-DF2": -2.51, "RPBE": -2.1, "ωB97M-V": -2.6}, "agreement": "The slab's 4 methods with dispersion agree on the sign, and span 0.45 eV, or 15% of r²SCAN+rVV10's value. RPBE, without dispersion, has the same sign as r²SCAN+rVV10.", "zero_point_term_to_add_eV": {"r²SCAN+rVV10": 0.13}}], "notes": ["No rate is given, since the barrier or the vibrations that were calculated don't support one."], "states": {"about": "All of these are r²SCAN+rVV10's, unless a key names another method. An atom's number is its place in the cell, and a bonded neighbour is any atom within about 1.3 times the sum of the covalent radii, which at a saddle can be a mere contact. Energies count from the surface before the step, with any arriving gas far away. An imaginary wavenumber is from DFT's curvature along a direction that the optimiser's model gave, so its size is a lower limit. Stiff vibrations are the harmonic ones above 1300 cm⁻¹, of the atoms around the reacting bonds alone. A slab's gap and edges are those of the whole thin slab at its k-points, surface states and underside included, so they aren't the material's own. Those points omit Γ, so they can overstate even the slab's gap, and serve only to compare states. Where a molecule has no bound empty level, its LUMO is a state of its box. The dipole is the whole cell's, and is positive where its positive end is on top.", "in_order": [{"state": "the surface before the step", "is": "a minimum", "lengths_Å": {"Al6–H125": 1.58}, "stiff_vibrations_per_cm": [1946], "bonded_neighbours_Å": {"Al6": "H125 1.58, N17 1.91, N16 1.93, N20 1.93", "H125": "Al6 1.58"}, "bader_charges_e": {"Al6": 2.44, "H125": -0.74}, "gap_eV": {"r²SCAN+rVV10": 4.08, "HSE06-D3(BJ)": 4.86}, "band_edges_from_the_vacuum_eV": {"r²SCAN+rVV10": {"highest_filled": -8.15, "lowest_empty": -4.07}, "HSE06-D3(BJ)": {"highest_filled": -8.65, "lowest_empty": -3.79}}, "dipole_e_Å": -0.35}, {"state": "the arriving gas", "is": "a molecule of GaH", "stiff_vibrations_per_cm": [1589], "bonded_neighbours_Å": {"Ga127": "H128 1.67"}, "bader_charges_e": {"Ga127": 0.51}, "homo_lumo_gap_eV": {"r²SCAN+rVV10": 3.02, "HSE06-D3(BJ)": 3.52}}, {"state": "the path's start", "is": "a minimum", "energy_eV": -2.95, "lengths_Å": {"Ga127–Al6": 3.03, "Ga127–H125": 1.9, "Al6–H125": 1.67}, "stiff_vibrations_per_cm": [1600, 2005], "bonded_neighbours_Å": {"Al6": "H125 1.67, N16 1.88, N17 1.89, N20 1.91", "H125": "Al6 1.67, Ga127 1.90", "Ga127": "H128 1.54, H126 1.90, H125 1.90, Al1 2.50"}, "bader_charges_e": {"Al6": 2.46, "H125": -0.69, "Ga127": 0.29, "sum over the atoms from the gas": -0.03}, "gap_eV": {"r²SCAN+rVV10": 3.36, "HSE06-D3(BJ)": 3.96}, "dipole_e_Å": -0.07, "other_bonds_since_the_reactants": "Al1–Ga127 and H126–Ga127 formed"}, {"state": "the saddle", "is": "a saddle", "energy_eV": -1.65, "lengths_Å": {"Ga127–Al6": 2.68, "Ga127–H125": 1.56, "Al6–H125": 3.06}, "angles_deg": {"H125–Al6–Ga127": 31, "Al6–H125–Ga127": 61}, "imaginary_wavenumber_per_cm": 322, "stiff_vibrations_per_cm": [1919, 1956], "bonded_neighbours_Å": {"Al6": "N16 1.87, N17 1.89, N20 1.94, Ga127 2.68", "H125": "Ga127 1.56", "Ga127": "H128 1.55, H125 1.56, H126 1.83, Al6 2.68, Al1 2.71"}, "bader_charges_e": {"Al6": 2.36, "H125": -0.32, "Ga127": -0.01, "sum over the atoms from the gas": -0.31}, "gap_eV": {"r²SCAN+rVV10": 2.85, "HSE06-D3(BJ)": 3.38}, "dipole_e_Å": -0.2, "other_bonds_since_the_reactants": "Al1–Ga127 and H126–Ga127 formed"}, {"state": "the path's end", "is": "a minimum", "energy_eV": -2.95, "lengths_Å": {"Ga127–Al6": 2.5, "Ga127–H125": 1.54, "Al6–H125": 4.0}, "stiff_vibrations_per_cm": [1561, 2012], "bonded_neighbours_Å": {"Al6": "N16 1.90, N17 1.91, N20 1.93, Ga127 2.50", "H125": "Ga127 1.54", "Ga127": "H125 1.54, H128 1.87, H126 1.89, Al6 2.50"}, "bader_charges_e": {"Al6": 2.35, "H125": -0.32, "Ga127": 0.28, "sum over the atoms from the gas": -0.39}, "gap_eV": {"r²SCAN+rVV10": 3.36, "HSE06-D3(BJ)": 3.96}, "dipole_e_Å": -0.09, "other_bonds_since_the_reactants": "Al1–H128 and H126–Ga127 formed"}]}, "structures": {"about": "Positions in Å of the reacting groups and the atoms that hold them, with the vacuum along +z. The slab is periodic in its plane, so two bonded atoms may be printed a cell apart. The minima and saddles are r²SCAN+rVV10's.", "the path's start": "Al1 3.56 0.04 16.11; Al6 3.57 3.05 16.07; N16 4.50 1.56 15.41; N17 1.79 3.10 15.45; N20 4.47 4.63 15.50; H125 3.45 2.84 17.72; H126 1.18 1.54 17.72; Ga127 2.94 1.10 18.30; H128 2.75 1.42 19.79", "the saddle": "Al1 3.55 0.14 16.06; Al6 3.54 2.94 16.07; N16 4.56 1.56 15.33; N17 1.78 3.11 15.43; N20 4.44 4.59 15.55; H125 2.84 2.89 19.05; H126 1.04 1.58 17.77; Ga127 2.81 1.56 18.25; H128 2.82 0.29 19.13", "the path's end": "Al1 3.58 0.03 16.07; Al6 3.55 3.04 16.11; N16 4.50 1.55 15.41; N17 1.78 3.11 15.41; N20 4.46 4.62 15.51; H125 2.77 1.70 19.79; H126 1.19 1.59 17.73; Ga127 2.95 1.99 18.29; H128 3.45 0.28 17.72"}, "run_times": ["relaxations with the learned potential PET-MAD and D3(BJ) (126 atoms): 29 s on 8 vCPUs (Intel Xeon).", "search for the step's paths with the learned potential PET-MAD and D3(BJ) (128 atoms): 2,318 s on 16 vCPUs (AMD EPYC).", "r²SCAN+rVV10 relaxation in our DFT code, with the learned potential PET-MAD choosing the steps, 2 runs (126 to 128 atoms): 48 to 298 s each on 16 vCPUs (AMD EPYC).", "r²SCAN+rVV10 single point in our DFT code, with a search for lower electronic states, 5 runs (126 to 128 atoms): 72 to 230 s each on 16 vCPUs (AMD EPYC, AMD EPYC 9755, Intel Xeon).", "r²SCAN+rVV10 relaxation of a molecule in our DFT code, with the learned potential PET-MAD choosing the steps (2 atoms): 35 s on 8 vCPUs (AMD EPYC).", "r²SCAN+rVV10 single point of a molecule in our DFT code, with a search for lower electronic states (2 atoms): 52 s on 8 vCPUs (AMD EPYC).", "r²SCAN+rVV10 search for saddles and their ends in our DFT code, with the learned potential PET-MAD choosing the steps (128 atoms): 1,889 s on 16 vCPUs (AMD EPYC).", "rev-vdW-DF2 single point of a molecule in our DFT code, with a search for lower electronic states (2 atoms): 16 s on 8 vCPUs (AMD EPYC).", "RPBE single point of a molecule in our DFT code, with a search for lower electronic states (2 atoms): 9 s on 8 vCPUs (AMD EPYC).", "HSE06-D3(BJ) single point of a molecule in our DFT code, with a search for lower electronic states (2 atoms): 16 s on 8 vCPUs (AMD EPYC).", "ωB97M-V single point of a molecule in our DFT code, with a search for lower electronic states (2 atoms): 58 s on 8 vCPUs (AMD EPYC).", "rev-vdW-DF2 single point in our DFT code, with a search for lower electronic states (126 atoms): 51 s on 16 vCPUs (AMD EPYC).", "RPBE single point in our DFT code, with a search for lower electronic states (126 atoms): 41 s on 16 vCPUs (AMD EPYC).", "HSE06-D3(BJ) single point in our DFT code, with a search for lower electronic states (126 atoms): 20 s on one H200.", "ωB97M-V single point in our DFT code, with a search for lower electronic states (126 atoms): 5,198 s on 16 vCPUs (Intel Xeon).", "rev-vdW-DF2 single points on 3 structures in our DFT code, with a search for lower electronic states (128 atoms): 324 s on 16 vCPUs (Intel Xeon).", "RPBE single points on 3 structures in our DFT code, with a search for lower electronic states (128 atoms): 367 s on 16 vCPUs (AMD EPYC 9755).", "HSE06-D3(BJ) single points on 3 structures in our DFT code, with a search for lower electronic states (128 atoms): 2,548 s on 16 vCPUs (AMD EPYC 9755).", "ωB97M-V single points on 3 structures in our DFT code, with a search for lower electronic states (128 atoms): 6,077 s on 16 vCPUs (AMD EPYC).", "r²SCAN+rVV10 force constants by finite differences in our DFT code, 4 runs (126 to 128 atoms): 237 to 990 s each on 16 vCPUs (AMD EPYC, AMD EPYC 9755, Intel Xeon).", "r²SCAN+rVV10 force constants by finite differences in our DFT code (2 atoms): 32 s on 8 vCPUs (AMD EPYC)."]}